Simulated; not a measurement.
{"formula": "MgHTe", "space_group": "C2/m", "property": "relaxed structure and formation energy", "method": {"name": "r²SCAN+rVV10", "program": "dft", "known_error": "On layered crystals in our tests, it missed measured formation enthalpies by 0.08 eV per atom and volumes by 1.9% on average. Its competing phases and elements may have used any of our builds. Put on one zero, their energies agreed within 0.13 meV per atom in nine of ten, but about one magnetic run in fifty ended in another state."}, "notes": ["A learned potential took the relaxation's first steps, and DFT finished it. No distortion of lower symmetry was looked for, except any that an order of spins or orbitals brings, so the crystal may be unstable against one.", "The values with spin–orbit coupling rest on a further run, with no atom moved. All the others leave it out.", "The hull is built from a list of measured and predicted phases of these elements, in the same method. Most of those were relaxed by a learned potential and then loosely by DFT, which in a few left the potential's cell as it was.", "The formation energy leaves out zero-point energy, which matters with so much hydrogen.", "The formation energy is relative to hcp Mg, H₂ molecules and trigonal Te.", "Our list of phases has no other structure of this formula, so none was compared.", "The gap in r²SCAN+rVV10 is typically 20 to 30% too narrow, by our tests.", "With spin–orbit coupling a gap in r²SCAN+rVV10 is usually too narrow, so it needn't be nearer the real one than the gap without."], "structure": {"cell": {"a": 8.068, "b": 4.648, "c": 8.211, "beta": 89.17}, "sites": [["Mg", "4i", 0.1654, 0, 0.1297], ["H", "4i", 0.4553, 0, 0.5119], ["Te", "4i", 0.169, 0, 0.7782]], "relaxed_in": "r²SCAN+rVV10", "before_relaxation": {"source": "a calculated one from the Alexandria database", "space_group": "C2/m", "cell": {"a": 8.08, "b": 4.64, "c": 9.541, "beta": 90.23}, "sites": [["Mg", "4i", 0.1666, 0, 0.1084], ["H", "4i", 0.4677, 0, 0.4715], ["Te", "4i", 0.1654, 0, 0.8045]]}}, "values": {"formation_energy_eV_per_atom": -0.627, "energy_above_hull_meV_per_atom": 61, "cohesive_energy_eV_per_atom": 2.85, "band_gap_eV": 3.19, "gap_is_direct": false, "least_direct_gap_eV": 3.45, "density_g_per_cm3": 3.3, "volume_Å3_per_atom": 25.66, "magnetic_order": "none", "formation_energy_with_spin_orbit_eV_per_atom": -0.621, "band_gap_with_spin_orbit_eV": 3.03, "least_direct_gap_with_spin_orbit_eV": 3.22, "dimensions_of_bonding": 2, "is_polar": false, "nearest_neighbours_Å": {"H–H": 0.74, "Mg–Te": 2.79}, "neighbours": {"Mg": "4 Te (3 at 2.79 and 1 at 2.89 Å) [MgTe₄ tetrahedron, angles 105 to 113°]", "H": "1 H at 0.74 Å", "Te": "4 Mg (3 at 2.79 and 1 at 2.89 Å)"}, "shortest_distances_of_other_pairs_Å": {"Mg–Mg": 3.42}, "lowest_mixture_of_other_formulas": [{"formula": "MgTe", "space_group": "P6_3mc", "share_of_atoms": 0.667, "formation_energy_eV_per_atom": -1.029, "structure_is_from": "the Materials Project"}, {"formula": "H2", "space_group": "I4/mmm", "share_of_atoms": 0.333, "formation_energy_eV_per_atom": -0.004, "structure_is_from": "the Materials Project"}], "energy_above_that_mixture_meV_per_atom": 61}, "notes_on_the_results": {"notes": ["Through its 4 Te, Mg shares edges with 3 Mg, and corners with 6 Mg (Mg–Te–Mg 113°).", "The strongest bonds, judged by their lengths, form layers and separate H₂ groups, and the shortest contact between those is H–Te at 3.16 Å.", "No moments survive from a start with parallel spins.", "The band gap is indirect, from a point near k = (0.2, 0.11, −0.07) to the zone-boundary point k = (1, 0, 0.5). The least direct gap lies at Γ. Here k is in the reciprocal axes of the conventional cell."]}, "run_times": {"relaxation_and_ground_state": ["The learned potential PET-MAD, first guess at the structure, which DFT may not use (6 atoms): 13 s on 4 vCPUs (AMD EPYC).", "r²SCAN+rVV10 single point, 2 runs (6 atoms, 50 k-points): 6 s and 8 s (spin-polarised) on 4 vCPUs (Intel Xeon).", "r²SCAN+rVV10 relaxation, 2 runs (6 atoms): 17 s (60 k-points, 7 steps) and 34 s (50 k-points, 14 steps) on 4 vCPUs (Intel Xeon).", "r²SCAN+rVV10 relaxation (6 atoms, 256 k-points, 7 steps): 9 s on 16 vCPUs (Intel Xeon).", "r²SCAN+rVV10 single point with band energies, 3 runs (6 atoms, 60 k-points): from 9 s (bands at 68 k-points) to 13 s (bands at 141 k-points) on 4 vCPUs (Intel Xeon), summing to 31 s.", "r²SCAN+rVV10+SOC single point with band energies, 2 runs (6 atoms, 50 k-points): 6 s (bands at 11 k-points) and 8 s (with a search for the band edges over many further k-points) on 16 vCPUs (Intel Xeon).", "Together these used 13 vCPU-minutes."]}}